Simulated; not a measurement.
{"property": "capture of carriers at a defect's level", "host": "wurtzite ZnO", "formula": "ZnO", "space_group": "P6_3mc", "defect": "N on a site of O next to an interstitial H", "symbol": "N_O–H_i", "level": "(+1/0)", "method": "Every value is calculated by DFT, and not measured, in our plane-wave PAW DFT code. Each is under its method's name: the screened hybrid HSE06; DD-r²SCAN, which is r²SCAN with a share of 1/ε∞ = 0.229 of unscreened exact exchange; the middle-range hybrid HISS; or plain r²SCAN, whose gap is too narrow. The cell has 140 sites, on r²SCAN's lattice, with one mean-value k-point and smooth cutoffs centred on 510 eV (HSE06 and HISS) and 540 eV (DD-r²SCAN and r²SCAN). Each charge's start came from a search of many sites, shapes and spins in r²SCAN and HSE06, on an earlier build. HSE06 relaxed those starts. To find two states that a downhill path joins, one charge's structure is then given the other charge and relaxed. Each method relaxed both states at those spins, and followed each along the line through the minima, with closed shells kept unpolarised. Lower electronic states were searched for at both minima's structures, and not at the other points. The points take a looser SCF tolerance than the default, which moved a test's energy by under 0.2 meV. Where the carrier leaves its orbital on the defect, the difference of the two curves is extended as a straight line. Levels have Kumagai and Oba's correction (Phys. Rev. B 89, 195205), and count from that method's own band edges. The ions beyond the cell are added, as a second vibration that a point charge displaces, to the relaxation energies, Huang–Rhys factors, light, barriers and cross-sections. Cross-sections follow Alkauskas, Yan and Van de Walle (Phys. Rev. B 90, 075202), on each method's anharmonic curves. All take HSE06's electron–phonon coupling with the bands within 26 meV of the edge, uncorrected for the cell's charge, and a point charge's Sommerfeld factor at HSE06's harmonic mean mass. That analysis is by our own code. There is no spin–orbit coupling, dispersion term, vibrational entropy or narrowing of the gap by vibrations.", "lab_check": {"result": "This kind missed most of the marks that were set before it was compared with measurements. Only its levels passed. The figures are HSE06's, mostly for Si, Ge and GaN, and no gate oxide or silicon nitride was checked.", "levels": "Passed in HSE06 and DD-r²SCAN, and missed in the other two. 55 of 57 were found, and missed by 0.13 eV on average (10% of the gap), and by up to 0.67. DD-r²SCAN's missed by 0.13, HISS's by 0.18 and r²SCAN's by 0.28. Differences within a host missed by 0.14 eV, which is 90% of their mean size, though those over 0.2 eV had the right sign in 93% of pairs. The only three in oxides (Ga₂O₃ and ZnO) were all about 0.4 eV too shallow (34 to 71% of their depth). HSE06's gaps of GaN and AlN are 8% too narrow, and the other hybrids' 5 to 16% too wide. Oxides' gaps may be further off.", "relaxation_energies": "Missed. 20 were too large by 0.17 eV on average (53% of the measured mean), as an offset and not a factor, and the other hybrids' were larger still. In GaN about 0.07 eV of that comes from how the measured ones are defined. Changes within a host were good to 28%, and those over 0.1 eV had the right sign in 96% of pairs. Ten phonon energies were 37% too low, largely as they leave out the ions beyond the cell.", "light": "Missed. All 16 energies were too low, by 0.45 eV on average (17%; DD-r²SCAN's missed by 12% and HISS's by 11%) and by up to 1.3 in ZnO, though changes over 0.2 eV within a host all had the right sign. Ten widths in GaN were within 11% on average, but their order was unreliable.", "cross_sections": "Missed badly. 30 of 44 got a value. The 16 that release under three times their relaxation energy were off by a median factor of 10, and by up to 10⁵. The other 14 were off by a median factor of about 6,000, and by up to 10¹⁰ or more, nearly all too low, as were all 7 at attractive centres.", "barriers": "Missed. The cross-sections' own had a value for only 11, which missed by 0.02 eV on average, or as much as their size. Of the 16 classical barriers on the curves, 8 were under 0.1 eV, and the rest were 0.12 to 2.3 eV. So a high barrier or a small cross-section here doesn't show that the real capture is slow."}, "known_error": "A random sample, of 69 levels of 25 defects, was repeated in HSE06 in a cell about twice as large, at one k-point. In gaps over 2 eV the levels moved by 0.3% of the gap on average, the relaxation energies by 1.5% of their mean and the barriers by 5% of theirs. In narrower gaps those were 1.3%, 7% and 27%, the last mostly in a few cases. Cross-sections typically moved under twofold, but at worst by over 10⁵ (in Ge). By the later, fuller set of those repeats, about one in nine distances between the minima, and one in seven Huang–Rhys factors, moved by 10% or more. Searching 26 crossings in all coordinates changed their barriers by about 20% of their mean, and lowered 5 by over 0.1 eV. In a small cell, VASP's HSE06 repeated 172 sums of the two relaxation energies to 0.3% of their mean in the wider gaps, and to 0.5% in the narrower. In one more it ended in another electronic state, and was 55% higher. A barrier that rests on an extended curve is rough. Searching 61 defects again, with three times the random moves, found a lower state at 7 of their 183 stable charges (4%).", "definitions": "Q is the mass-weighted distance along the straight line from the higher charge's minimum (x = 0) to the lower's (x = 1). A charge's relaxation energy is its energy at the other's structure above its own minimum. Its phonon energy is from the cell's curvature along Q about that minimum, and its Huang–Rhys factor counts the phonons in its relaxation. A barrier on the curves is the least classical energy at which the two states meet, with the carrier at its band's edge. Tunnelling or a crossing off the line can make a real activation energy far lower, and a repulsive centre's field adds to it. Marcus's is (released − λ)²/4λ, for the mean relaxation energy λ, where the two are within twofold. A capture is inverted if it releases more than the final charge's relaxation energy. Light's energies are vertical ones, between the level and that band's edge. They're given where they lie in the gap and both charges keep the carrier on the defect, and don't show that it glows. A width is at half height, for a Gaussian. It takes one vibration along the line for all those in the cell, and so is narrower than they would give wherever soft and stiff ones both take part. A cross-section is for direct capture by many phonons alone, into one final structure, and is the coefficient over √(3kT/m), with the density-of-states mass. It leaves out capture through excited or hydrogen-like states, other vibrations, Auger capture and light, so a real one can be far larger. The carrier is taken to be in its band, though many oxides trap holes by themselves. A host's atom between the sites, with an empty site beside it, has sometimes just swung aside by about 1 Å, with its bonds whole. A small v is a vacancy.", "notes_with_values_in_HSE06_unless_they_name_another_method": ["Some of these results are doubtful; see the notes after them."], "band_gap_eV": {"HSE06": 2.54, "DD-r²SCAN": 3.35, "HISS": 3.46, "r²SCAN": 1.26}, "level_above_valence_band_eV": {"HSE06": 0.46, "DD-r²SCAN": 0.98, "HISS": 0.99, "r²SCAN": -0.06}, "distance_between_the_minima_u½Å": {"HSE06": 3.69, "DD-r²SCAN": 3.86, "HISS": 4.06, "r²SCAN": 1.09}, "longest_move_of_an_atom_Å": {"HSE06": 0.74, "DD-r²SCAN": 0.69, "HISS": 0.69, "r²SCAN": 0.1}, "part_of_each_relaxation_energy_from_ions_beyond_the_cell_eV": 0.21, "states": [{"charge": 1, "net_spin_μB": 1, "structure_in_HSE06": "One N lies on a 4-fold site of O, with 1 H at 1.02 Å and 3 Zn at 1.99 to 2.30 Å. One H lies between the sites, with 1 N at 1.02 Å, 2 Zn at 2.09 to 2.17 Å and 1 O at 2.25 Å. Those two atoms are 1.02 Å apart.", "relaxation_is_a_rough_one_from_an_extended_curve_in": "HSE06 and r²SCAN", "relaxation_energy_eV": {"HSE06": 0.69, "DD-r²SCAN": 0.76, "HISS": 0.93, "r²SCAN": 0.26}, "phonon_energy_meV": {"HSE06": 35, "DD-r²SCAN": 37, "HISS": 38, "r²SCAN": 19}, "Huang_Rhys_factor": {"HSE06": 17.0, "DD-r²SCAN": 18.0, "HISS": 22.0, "r²SCAN": 5.8}}, {"charge": 0, "net_spin_μB": 0, "structure_in_HSE06": "One N lies on a 4-fold site of O, with 1 H at 1.01 Å and 3 Zn at 1.93 to 1.94 Å. One H lies between the sites, with 1 N at 1.01 Å and 2 Zn at 1.91 to 2.29 Å. Those two atoms are 1.01 Å apart.", "relaxation_energy_eV": {"HSE06": 1.02, "DD-r²SCAN": 1.21, "HISS": 1.34, "r²SCAN": 0.3}, "phonon_energy_meV": {"HSE06": 40, "DD-r²SCAN": 44, "HISS": 46, "r²SCAN": 25}, "Huang_Rhys_factor": {"HSE06": 23.0, "DD-r²SCAN": 26.0, "HISS": 27.0, "r²SCAN": 6.6}}], "electron_capture": {"reaction": "N_O–H_i(+1) + e⁻ → N_O–H_i(0)", "centre": "attractive", "energy_released_eV": {"HSE06": 2.09, "DD-r²SCAN": 2.37, "HISS": 2.47, "r²SCAN": 1.31}, "barrier_rests_on_an_extended_curve_in": "r²SCAN", "Marcus's_barrier_eV": {"HSE06": 0.45, "DD-r²SCAN": 0.49, "HISS": 0.39, "r²SCAN": 0.95}, "emitted_light_eV": {"HSE06": 1.07, "DD-r²SCAN": 1.16, "HISS": 1.13, "r²SCAN": 1.01}, "its_width_at_0_K_eV": {"HSE06": 0.36, "DD-r²SCAN": 0.37, "HISS": 0.37, "r²SCAN": 0.31}, "absorbed_light_that_frees_the_carrier_eV": {"DD-r²SCAN": 3.14, "HISS": 3.4}, "doubts_on_the_cross_section": "The coupling along the line is very weak, as it is where symmetry forbids it, so other vibrations, or a band just past the edge, may carry the capture. An attractive centre often captures much faster through its hydrogen-like states.", "direct_multiphonon_cross_section_at_300_K_cm²": {"HSE06": 5e-23, "DD-r²SCAN": 7.2e-24, "HISS": 1e-23}, "its_range_among_the_hybrids_in_decades": 0.8, "in_HSE06": {"coupling_eV_per_u½Å": 0.0016, "coupling_taken_at": "N_O–H_i(+1)", "Sommerfeld_factor_at_300_K": 8.9, "coefficient_at_300_K_cm³_per_s": 1.2e-15, "cross_section_cm²": {"150 K": 1.9e-23, "450 K": 2.1e-22}, "its_activation_energy_near_300_K_eV": 0.07}}, "hole_capture": {"reaction": "N_O–H_i(0) + h⁺ → N_O–H_i(+1)", "centre": "neutral", "energy_released_eV": {"HSE06": 0.46, "DD-r²SCAN": 0.98, "HISS": 0.99, "r²SCAN": -0.06}, "barrier_rests_on_an_extended_curve_in": "HSE06, DD-r²SCAN and HISS", "barrier_on_the_curves_eV": {"HSE06": 0.04, "DD-r²SCAN": 0.02, "HISS": 0.0}, "Marcus's_barrier_eV": {"HSE06": 0.05, "DD-r²SCAN": 0.0, "HISS": 0.0, "r²SCAN": 0.1}, "emitted_light_eV": {"DD-r²SCAN": 0.21, "HISS": 0.06}, "absorbed_light_that_frees_the_carrier_eV": {"HSE06": 1.47, "DD-r²SCAN": 2.19, "HISS": 2.33, "r²SCAN": 0.24}, "doubts_on_the_cross_section": "A value over 2.5e-14 cm² passes what s-wave scattering allows at 300 K, so it only shows that the capture is very fast.", "direct_multiphonon_cross_section_at_300_K_cm²": {"HSE06": 4.7e-14, "DD-r²SCAN": 8.2e-14, "HISS": 1.6e-13}, "its_range_among_the_hybrids_in_decades": 0.5, "in_HSE06": {"coupling_eV_per_u½Å": 0.049, "coupling_taken_at": "N_O–H_i(+1)", "Sommerfeld_factor_at_300_K": 1.0, "coefficient_at_300_K_cm³_per_s": 4.2e-07, "cross_section_cm²": {"150 K": 5.7e-14, "450 K": 4.2e-14}, "its_activation_energy_near_300_K_eV": -0.01}}, "agreement_between_methods": {"the_level_lies": {"in the gap's lower half": "HSE06, DD-r²SCAN and HISS", "outside the gap": "r²SCAN"}, "the_lower_barrier_on_the_curves_is": {"the hole's": "HSE06, DD-r²SCAN, HISS and r²SCAN"}, "the_electron's_capture_is": {"inverted": "HSE06, DD-r²SCAN, HISS and r²SCAN"}, "the_hole's_capture_is": {"not inverted": "HSE06 and r²SCAN", "inverted": "DD-r²SCAN and HISS"}, "range_of_λ_among_the_hybrids_as_percent_of_its_mean": 29}, "atoms_in_HSE06": {"orbital_that_takes_the_carrier": "By Löwdin's projections at x = 0.43 and one k-point, which can make like atoms differ, it has 62% on N1 (mostly p) and 6% on Zn4 (mostly d), and 3% on the half of the atoms that is furthest from the defect.", "bonds_and_near_distances_that_change_most_Å_from_+1_to_0": ["Zn4–N1 2.303 → 1.931", "Zn4–O4 1.894 → 2.003", "Zn4–O2 1.913 → 1.994", "Zn4–O3 1.912 → 1.992", "Zn1–N1 1.985 → 1.930", "Zn2–N1 1.987 → 1.938"], "columns": "atom | place at x = 0, in Å from the defect's middle | move to x = 1, in Å | moments at x = 0 and 1, in μB | Bader charges likewise", "nearest_atoms": ["N1 | 0.28 -0.16 0.40 | 0.02 0.02 0.11 | 0.68 0.00 | -1.03 -1.36", "H1 | -0.28 0.16 -0.40 | 0.71 -0.21 -0.09 | 0.03 0.00 | 0.34 0.24", "Zn1 | 0.24 -2.07 0.95 | 0.04 0.05 0.01 | 0.03 0.00 | 1.29 1.25", "Zn2 | 1.90 0.83 0.97 | 0.01 -0.04 0.07 | 0.03 0.00 | 1.29 1.25", "Zn3 | 0.34 -0.20 -2.36 | -0.09 0.02 -0.02 | 0.01 0.00 | 1.28 1.27", "Zn4 | -1.61 0.94 1.14 | 0.28 -0.16 -0.16 | 0.06 0.00 | 1.28 1.25", "O1 | -1.32 0.77 -2.30 | -0.07 0.04 -0.07 | 0.00 0.00 | -1.30 -1.30", "O2 | -2.95 -0.15 0.32 | -0.02 0.01 0.00 | 0.02 0.00 | -1.29 -1.31", "O3 | -1.34 2.65 0.33 | -0.02 0.02 0.01 | 0.02 0.00 | -1.29 -1.31", "O4 | -1.34 0.79 3.00 | -0.01 0.01 -0.02 | 0.04 0.00 | -1.28 -1.31", "O5 | 1.87 -2.95 0.32 | 0.02 -0.04 0.00 | 0.02 0.00 | -1.30 -1.31", "O6 | -1.36 -2.99 0.30 | 0.02 0.00 0.02 | 0.00 0.00 | -1.30 -1.31", "O7 | 1.90 2.68 0.32 | 0.01 -0.02 0.02 | 0.00 0.00 | -1.30 -1.31"]}, "curves_in_HSE06": {"columns": "x | Q in u½Å | the cell's energy in eV above its own minimum, of N_O–H_i(+1) | of N_O–H_i(0). Brackets mark a point that the curve leaves out, as one charge's electrons are changing their state there or before it, and a dash one that wasn't obtained.", "points": ["-1.04 | -3.86 | 2.523 | (4.690)", "-0.74 | -2.72 | 1.365 | 3.174", "-0.48 | -1.79 | 0.601 | 2.089", "-0.29 | -1.06 | 0.206 | 1.426", "0.00 | 0.00 | 0.000 | 0.807", "0.14 | 0.53 | 0.038 | 0.635", "0.29 | 1.05 | 0.125 | 0.514", "0.43 | 1.58 | 0.218 | 0.408", "0.57 | 2.11 | 0.286 | 0.289", "0.71 | 2.64 | 0.324 | 0.160", "0.86 | 3.16 | (0.356) | 0.048", "1.00 | 3.69 | (0.392) | 0.000", "1.25 | 4.63 | (0.704) | 0.210", "1.42 | 5.25 | (1.154) | 0.615", "1.62 | 5.99 | (1.968) | 1.398", "1.84 | 6.80 | (3.177) | 2.590"]}, "host_crystal": {"primitive_cell_Å": ["3.2354 0.0000 0.0000", "-1.6177 2.8020 0.0000", "0.0000 0.0000 5.2115"], "supercell_matrix": [[2, 4, -1], [1, -3, -1], [-4, -3, -1]], "nearest_image_Å": 12.4, "means_over_directions_in_r²SCAN": {"optical_permittivity": 4.36, "static_permittivity": 9.08, "mean_longitudinal_optical_phonon_meV": 70}, "masses_of_one_band_and_valley_in_HSE06": {"electron": {"density_of_states": 0.25, "harmonic_mean": 0.25}, "hole": {"density_of_states": 1.7, "harmonic_mean": 0.7}}}, "notes_on_the_results": {"notes_with_values_in_HSE06_unless_they_name_another_method": ["This N_O–H_i(0) lies 0.17 eV above the lowest that was found at that charge, and so is metastable. The level between the two charges' lowest states is at 0.29 eV from the valence band's edge.", "In HSE06, DD-r²SCAN and HISS the carrier changes its orbital on the defect between the minima. The curves keep to one orbital, so barriers beyond that change are less sure.", "In HSE06, DD-r²SCAN and HISS an atom moves by over 0.6 Å, so one straight vibration describes the change only roughly.", "In r²SCAN an atom ended over 0.25 Å from its start, so the values are for another structure than HSE06's.", "In r²SCAN the level lies outside the gap, so one of the two charges would give up its carrier to a band."]}, "run_times": ["HSE06 relaxation and search for lower electronic states in our DFT code, 4 runs (141 atoms): 20 to 43 s each on one H100.", "HSE06 in our DFT code: both charges' relaxations, the points of both curves, and the searches for lower electronic states (141 atoms): 292 s on one H100.", "HSE06 relaxation of the perfect supercell, and band edges in the primitive cell, in our DFT code (140 atoms): 13 s on one H200.", "HSE06 electron–phonon couplings with the band edges in our DFT code (141 atoms): 108 s on one H100.", "DD-r²SCAN in our DFT code: both charges' relaxations, the points of both curves, and the searches for lower electronic states (141 atoms): 296 s on one H100.", "DD-r²SCAN relaxation of the perfect supercell, and band edges in the primitive cell, in our DFT code (140 atoms): 17 s on one H200.", "HISS in our DFT code: both charges' relaxations, the points of both curves, and the searches for lower electronic states (141 atoms): 317 s on one H100.", "HISS relaxation of the perfect supercell, and band edges in the primitive cell, in our DFT code (140 atoms): 26 s on one H200.", "r²SCAN in our DFT code: both charges' relaxations, the points of both curves, and the searches for lower electronic states (141 atoms): 765 s on 32 vCPUs (AMD EPYC 9755).", "r²SCAN relaxation of the perfect supercell, and band edges in the primitive cell, in our DFT code (140 atoms): 12 s on 32 vCPUs (AMD EPYC)."]}